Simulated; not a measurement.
{"formula": "Pb(NH3)2Cl2", "space_group": "C2/m", "property": "effective masses", "method": {"name": "r²SCAN+rVV10 without spin–orbit coupling or phonons, as the bare bands' conductivity masses, averaged over each edge's carriers at 300 K", "program": "The DFT code and BoltzTraP2 26.3.1", "known_error": "Without spin–orbit coupling, masses in compounds of Tl, Pb, Bi, Po or At can be far off, and in our tests on two lead chalcogenides were about four times the measured ones or more."}, "notes": ["A carrier's mass is the harmonic mean over directions.", "The distance to the next band is the least at one k-point, among the states within 0.1 eV of the edge.", "Spin–orbit coupling on its heavy atoms can change the masses markedly.", "Coordinates of k are in the reciprocal axes of the conventional cell.", "The remaining notes are on the crystal's structure and ground state.", "Without spin–orbit coupling, the gap in r²SCAN+rVV10 of a halide of Tl or Pb is typically about 10% too narrow.", "With spin–orbit coupling a gap in r²SCAN+rVV10 is usually too narrow, so it needn't be nearer the real one than the gap without."], "values": {"electron_mass_mₑ": 0.75, "electron_masses_by_direction_mₑ": {"along b": 0.34, "at 23° from [10−1]": 1.1, "at 18° from [101]": 6.1}, "electron_density_of_states_mass_mₑ": 1.2, "effective_density_of_conduction_states_at_300_K_per_cm3": 3.2e+19, "conduction_bottom_at": "zone-boundary point k = (1, 0, 0)", "distance_to_the_next_conduction_band_eV": 1.19, "hole_mass_mₑ": 2.0, "hole_masses_by_direction_mₑ": {"at 2° from the normal to the ab plane": 1.1, "along b": 2.5, "at 2° from a": 6.0}, "hole_density_of_states_mass_mₑ": 3.8, "effective_density_of_valence_states_at_300_K_per_cm3": 1.9e+20, "valence_top_at": "near k = (0.97, 0.41, 0)", "distance_to_the_next_valence_band_eV": 1.43}, "structure": {"cell": {"a": 13.128, "b": 4.3, "c": 5.931, "beta": 94.41}, "sites": [["Pb", "2a", 0, 0, 0], ["N", "4i", 0.1394, 0, 0.3478], ["H", "4i", 0.2101, 0, 0.288], ["H", "8j", 0.1345, 0.1886, 0.4501], ["Cl", "4i", 0.3888, 0, 0.2008]], "relaxed_in": "r²SCAN+rVV10", "starting_structure": "a calculated one from the Alexandria database"}, "ground_state": {"method": "r²SCAN+rVV10", "program": "dft", "energy_above_hull_meV_per_atom": 9, "magnetic_order": "none"}, "notes_on_the_results": {"notes": ["The remaining notes are on the crystal's structure and ground state.", "The crystal's relaxation began in space group P-1 with 11 atoms in the primitive cell, and ended within 0.03 Å of the higher symmetry of space group C2/m.", "The crystal lies 9 meV per atom above another structure of this formula, one built by analogy with a form of MgN₂H₆Cl₂, in space group Imma."]}, "run_times": {"this_property": ["r²SCAN+rVV10 single point with band energies, 5 runs (11 atoms, 60 k-points): from 6 s (bands at 162 k-points) to 19 s (bands at 320 k-points) on 16 vCPUs (Intel Xeon), summing to 52 s.", "r²SCAN+rVV10 single point with band energies (11 atoms, 60 k-points, bands at 1 k-point): 10 s on 4 vCPUs (Intel Xeon).", "BoltzTraP2, band interpolation and Boltzmann transport (11 atoms, 2 bands, 683 irreducible k-points): 12 s on 4 vCPUs (AMD EPYC).", "Together these used 15 vCPU-minutes."]}}